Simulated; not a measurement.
{"material": "amorphous Al₂O₃", "defect": "P in place of Al", "method": "These results are calculated by density functional theory, in the hybrid HSE06 unless a key names another functional. The film is modelled by 6 periodic cells, with no surface, which were chosen from 8 for a low energy and a wide gap. First the learned potential PET-MAD-S 1.6 quenched them from the melt at about 60 K/ps, with springs to keep hot anions from pairing. r²SCAN then aged each by keeping whichever of over 100 local disturbances lowered it, and r²SCAN+rVV10 relaxed it to zero stress. Plain r²SCAN then relaxed its atoms once more. Each site is a random Al atom of a cell. The film only relaxes about the defect, and isn't melted or annealed with it, so an impurity that was there during growth may be bonded otherwise. Our plane-wave PAW DFT code relaxed each charge at fixed volume and spin, first in r²SCAN (500 eV) from distorted starts and from the neighbouring charges' structures, and then in HSE06 (450 eV) from the best of those, at the k-point (¼, ¼, ¼), with Γ too for the band edges. Spin–orbit coupling and zero-point motion are left out. Charged cells have Kumagai and Oba's correction, and vertical levels that of Gake et al., both in our own code, with the film's dielectric constants from perturbation theory in r²SCAN, at Γ in one to three of its cells.", "known_error": "In our tests, mostly on vacancies, H and main-group guests in oxides and nitrides, a site's thermodynamic level in HSE06 moved by 0.05 eV in VASP at the same structures (root mean square), by 0.2 in a cell four times as large, and by 0.2 with 60% more starts, which moved a mean of six sites by 0.1. Most hardly moved, and a few by 1 eV or more. Those starts moved HSE06's vertical levels by 0.4 eV, and formation energies in both HSE06 and r²SCAN by 0.2, apart from two sites in Si₃N₄. Where we compared them, HSE06's gaps of such cells lay from about 1.5 eV under measured ones (SiO₂ and AlN) to about 1 over (Nb₂O₅), so whether a level near an edge is in a real film's gap isn't settled.", "check_against_measurements": "In HSE06, eleven vertical levels in amorphous oxides were 0.9 eV from measured absorption, photoemission and detrapping energies (root mean square), which misses our bar of 0.6, though an absorption also has the attraction that these leave out. The error in a change was 1.2 eV, against 2.1 for predicting none. HSE06's thermodynamic levels in two silicate glasses failed against redox potentials in melts: under 80% of pairs were in order, and changes were worse than predicting none. A melt compensates each charge and these cells don't, and the errors follow the defect's charge, by about 1 eV for each unit.", "definitions": "A level is the Fermi level at which two relaxed charges are equal in energy, whatever barrier lies between them. A vertical level keeps the atoms of its first charge, and has no attraction between electron and hole. Each method's edges are its own highest filled and lowest empty levels of the same cell with nothing added. They can be tail states, and they and the film's own traps can lie on the miscoordinated atoms that a fast quench leaves. U is the level at which a charge gains an electron less that at which it loses one. It is given only at sites where every carrier is on or beside the defect, and the spin on the P changes in both steps with no bond between anions made or broken, so its mean needn't be the difference of the mean levels. A carrier counts as spread if under about half of it lies in a sphere of 15 atoms' volume. So small a cell can't hold a shallow, hydrogen-like state. A state with no unpaired electron is spin-restricted. Each method has its own state of each charge, which is the lowest that it found, except that one with a spread carrier has to be 0.7 eV lower to count, and one with a carrier trapped elsewhere 0.5 eV. Charges that weren't tried can be lower, as the film itself can trap further carriers. A bond is any contact within 0.45 Å of the covalent radii's sum that no third atom bridges at over 80°. Formation energies have the Fermi level at the method's own valence edge, and exchange atoms with black P and fcc Al. They leave out what the glass itself gained, where undoing the defect shows a gain. If the P held all the change, its formal valence would be the charge plus 3. An atom's spin or share is that in its Voronoi cell.", "charges_tried": ["+2", "+1", "0", "−1"], "site": "4 of 6", "place_angstrom": [8.47, 6.77, 2.45], "bonds_of_the_Al_that_was_there_in_r2scan": "O at 1.76, O at 1.77, O at 1.77, O at 1.81 Å", "the_host_cells_atoms_by_number_of_bonds_in_r2scan": {"Al": {"4": 21, "5": 19, "6": 4}, "O": {"2": 3, "3": 55, "4": 8}}, "structure_before_relaxing_made_from_the_r2scan_host": {"lattice_angstrom": [[10.424, -0.027, -0.093], [-0.027, 10.313, 0.183], [-0.093, 0.183, 10.787]], "positions_angstrom": {"Al1": [9.85, 7.89, 7.23], "Al2": [8.38, 10.27, 3.46], "Al3": [8.18, 6.14, 5.24], "Al4": [0.93, 5.05, 7.98], "Al5": [5.69, 5.9, 3.45], "Al6": [1.79, 2.8, 6.66], "Al7": [2.08, 7.62, 9.2], "Al8": [0.08, 8.21, 1.06], "Al9": [9.79, 3.28, 1.02], "Al10": [8.71, 2.98, 4.95], "Al11": [10.12, 2.55, 9.22], "Al12": [10.08, 0.54, 0.66], "Al13": [3.24, 4.98, 10.33], "Al14": [7.33, 9.26, 1.21], "Al15": [2.07, 2.69, 1.3], "Al16": [3.7, 8.1, 3.71], "Al17": [0.57, 10.31, 8.27], "Al18": [4.55, 8.71, 7.82], "Al19": [1.11, 3.77, 4.0], "Al20": [7.0, 4.53, 1.14], "Al21": [7.27, 2.22, 7.83], "Al22": [0.56, 6.94, 4.16], "Al23": [3.09, 0.66, 7.78], "Al24": [1.94, 8.87, 6.0], "Al25": [5.42, 0.74, 9.89], "Al26": [2.8, 9.81, 0.2], "Al27": [8.32, 0.25, 6.35], "Al28": [4.83, 7.76, 10.85], "Al29": [5.78, 5.76, 9.36], "Al30": [1.36, 9.85, 2.83], "Al31": [8.49, 5.01, 8.98], "Al32": [4.83, 2.98, 2.82], "Al33": [5.96, 4.3, 5.68], "Al34": [7.58, 2.14, 2.01], "Al35": [8.29, 9.9, 9.42], "Al36": [4.92, 10.07, 2.38], "Al37": [0.58, 5.84, 0.12], "Al38": [6.44, 8.54, 5.09], "Al39": [7.16, 7.53, 7.83], "Al40": [3.32, 6.19, 6.44], "Al41": [2.79, 5.4, 2.52], "Al42": [4.75, 3.17, 8.2], "Al43": [2.83, 1.24, 3.98], "O44": [5.56, 4.17, 3.92], "O45": [1.97, 10.01, 4.57], "O46": [4.52, 1.31, 3.33], "O47": [7.72, 4.46, 5.35], "O48": [6.88, 5.97, 2.14], "O49": [10.33, 3.52, 5.09], "O50": [4.58, 10.24, 8.76], "O51": [5.96, 8.41, 6.79], "O52": [3.22, 9.2, 2.4], "O53": [8.24, 1.85, 3.64], "O54": [3.39, 2.39, 7.51], "O55": [9.81, 0.73, 9.14], "O56": [4.82, 5.53, 5.99], "O57": [9.09, 9.28, 0.43], "O58": [5.7, 8.5, 1.32], "O59": [8.51, 8.28, 8.72], "O60": [3.24, 8.37, 10.4], "O61": [0.69, 3.5, 2.28], "O62": [7.19, 5.14, 10.3], "O63": [3.4, 7.29, 7.88], "O64": [0.7, 7.7, 10.39], "O65": [2.95, 3.34, 10.73], "O66": [8.33, 1.98, 6.3], "O67": [3.35, 9.64, 6.79], "O68": [8.52, 3.22, 8.68], "O69": [0.81, 8.07, 2.81], "O70": [9.85, 5.92, 7.98], "O71": [3.28, 3.71, 2.51], "O72": [7.43, 0.41, 7.87], "O73": [9.67, 6.57, 1.18], "O74": [8.33, 7.39, 6.39], "O75": [7.07, 5.76, 8.03], "O76": [0.75, 3.31, 8.11], "O77": [4.43, 4.73, 8.86], "O78": [4.77, 5.8, 0.14], "O79": [2.07, 4.93, 6.65], "O80": [6.86, 10.19, 10.44], "O81": [9.73, 9.74, 6.96], "O82": [2.08, 0.24, 9.22], "O83": [9.32, 6.28, 3.92], "O84": [8.41, 3.87, 1.92], "O85": [2.13, 5.55, 0.95], "O86": [8.74, 1.76, 0.73], "O87": [8.11, 8.49, 2.66], "O88": [1.13, 9.77, 0.95], "O89": [5.97, 3.09, 6.9], "O90": [7.7, 9.79, 5.05], "O91": [1.84, 5.76, 9.33], "O92": [1.09, 8.53, 7.98], "O93": [2.3, 2.68, 4.87], "O94": [6.9, 0.36, 2.12], "O95": [0.58, 2.12, 0.19], "O96": [2.08, 1.26, 2.37], "O97": [9.89, 4.59, 10.34], "O98": [0.5, 7.74, 5.73], "O99": [5.18, 9.02, 3.98], "O100": [2.96, 7.53, 5.2], "O101": [1.43, 1.04, 6.93], "O102": [5.89, 2.27, 9.2], "O103": [5.72, 7.63, 9.23], "O104": [1.58, 5.5, 3.81], "O105": [10.02, 0.15, 2.51], "O106": [4.37, 0.39, 0.47], "O107": [6.69, 6.85, 4.54], "O108": [6.06, 3.04, 1.57], "O109": [4.11, 6.49, 2.99], "P110": [8.47, 6.77, 2.45]}}, "gap_in_hse06_ev": 5.44, "gap_in_r2scan_ev": 4.34, "levels": [{"charges": "+2/+1", "above_valence_edge_in_hse06_ev": 4.44, "below_conduction_edge_in_hse06_ev": 1.0, "above_valence_edge_in_r2scan_ev": 3.37}, {"charges": "+1/0", "above_valence_edge_in_hse06_ev": 2.17, "below_conduction_edge_in_hse06_ev": 3.26, "above_valence_edge_in_r2scan_ev": 1.45}, {"charges": "0/−1", "above_valence_edge_in_hse06_ev": 5.24, "below_conduction_edge_in_hse06_ev": 0.2, "above_valence_edge_in_r2scan_ev": 4.22}, {"charges": "+2/0", "above_valence_edge_in_hse06_ev": 3.31, "below_conduction_edge_in_hse06_ev": 2.13, "above_valence_edge_in_r2scan_ev": 2.41}], "vertical_levels": [{"from_charge": "+1", "to_charge": "+2", "above_valence_edge_in_hse06_ev": 0.31, "below_conduction_edge_in_hse06_ev": 5.13}, {"from_charge": "+1", "to_charge": "0", "above_valence_edge_in_hse06_ev": 4.59, "below_conduction_edge_in_hse06_ev": 0.85}, {"from_charge": "0", "to_charge": "+1", "above_valence_edge_in_hse06_ev": -0.27, "below_conduction_edge_in_hse06_ev": 5.71, "notes_on_hse06": ["Here it lies within the valence band."]}, {"from_charge": "−1", "to_charge": "0", "above_valence_edge_in_hse06_ev": 2.3, "below_conduction_edge_in_hse06_ev": 3.14}], "u_by_charge_in_hse06_ev": {"+1": -2.26, "0": 3.06}, "states_in_hse06": [{"charge": "+2", "unpaired_electrons": 0, "lowest_of_the_charges_tried_at_fermi_levels": "below 3.31 eV", "formation_energy_in_r2scan_ev": 0.38, "correction_included_in_hse06_ev": 0.79, "bonds_of_the_added_P": "O at 1.51, O at 1.52, O at 1.53, O at 1.60 Å", "unpaired_electrons_tried_in_either_method": [0], "starts": {"HSE06": 1, "r²SCAN": 7}, "largest_force_ev_per_angstrom": 0.03, "relaxed_positions_of_atoms_that_moved_over_0.15_angstrom": {"Al2": [8.37, 10.53, 3.54], "Al5": [5.3, 5.89, 4.04], "Al37": [0.83, 5.7, -0.11], "O48": [7.07, 6.07, 2.22], "O49": [10.26, 3.7, 5.01], "O56": [4.82, 5.54, 5.79], "O73": [9.35, 6.7, 1.31], "O83": [9.13, 6.4, 3.77], "O87": [8.02, 8.33, 2.65]}}, {"charge": "+1", "unpaired_electrons": 1, "carriers": "on or beside the defect", "formation_energy_in_r2scan_ev": 3.75, "correction_included_in_hse06_ev": 0.2, "bonds_of_the_added_P": "O at 1.54, O at 1.57, O at 1.64 Å", "atoms_with_most_spin": [{"atom": "P110", "spin": 0.45}, {"atom": "O48", "spin": 0.27, "from_the_added_atom_angstrom": 2.2, "bonds": "Al at 1.71, Al at 1.75 Å"}], "unpaired_electrons_tried_in_either_method": [1], "starts": {"HSE06": 1, "r²SCAN": 12}, "largest_force_ev_per_angstrom": 0.03, "relaxed_positions_of_atoms_that_moved_over_0.15_angstrom": {"Al2": [8.43, 10.54, 3.57], "Al5": [5.55, 5.85, 3.63], "Al37": [0.7, 5.77, -0.01], "O48": [6.48, 5.86, 2.14], "O56": [4.83, 5.61, 5.79], "O87": [8.13, 8.09, 2.45], "O94": [7.06, 0.27, 2.18], "P110": [8.57, 6.61, 2.37]}}, {"charge": "0", "unpaired_electrons": 0, "carriers": "on or beside the defect", "lowest_of_the_charges_tried_at_fermi_levels": "above 3.31 eV and below 5.24 eV", "formation_energy_in_r2scan_ev": 5.2, "bonds_of_the_added_P": "O at 1.57, O at 1.61, O at 1.69 Å", "other_minima": [{"uncorrected_energy_over_this_in_hse06_ev": 0.16, "unpaired_electrons": 0}], "unpaired_electrons_tried_in_either_method": [0, 2], "starts": {"HSE06": 2, "r²SCAN": 28}, "largest_force_ev_per_angstrom": 0.012, "relaxed_positions_of_atoms_that_moved_over_0.15_angstrom": {"Al2": [8.44, 10.47, 3.57], "Al3": [8.07, 6.17, 5.06], "Al5": [5.3, 5.7, 3.87], "Al20": [6.91, 4.53, 1.28], "Al32": [4.91, 3.15, 2.74], "Al33": [5.92, 4.25, 5.85], "Al42": [4.74, 3.11, 8.37], "O44": [5.27, 3.81, 4.33], "O48": [5.68, 5.04, 2.32], "O49": [10.22, 3.64, 5.04], "O56": [4.86, 5.67, 5.82], "O78": [4.68, 5.91, 0.02], "O83": [9.25, 6.33, 3.72], "O87": [8.21, 8.1, 2.41], "O89": [5.99, 3.14, 7.11], "O94": [7.1, 0.22, 2.18], "O107": [6.61, 6.87, 4.35], "O108": [6.1, 2.8, 1.47], "O109": [3.89, 6.56, 3.17], "P110": [8.49, 6.57, 2.23]}}, {"charge": "−1", "unpaired_electrons": 1, "carriers": "on or beside the defect", "lowest_of_the_charges_tried_at_fermi_levels": "above 5.24 eV", "formation_energy_in_r2scan_ev": 9.43, "correction_included_in_hse06_ev": 0.25, "bonds_of_the_added_P": "O at 1.60, O at 1.62 Å", "atoms_with_most_spin": [{"atom": "P110", "spin": 0.59}, {"atom": "O87", "spin": 0.1, "from_the_added_atom_angstrom": 1.6, "bonds": "P at 1.60, Al at 1.83 Å"}], "unpaired_electrons_tried_in_either_method": [1], "starts": {"HSE06": 1, "r²SCAN": 14}, "largest_force_ev_per_angstrom": 0.023, "relaxed_positions_of_atoms_that_moved_over_0.15_angstrom": {"Al2": [8.47, 10.43, 3.56], "Al3": [8.15, 6.15, 5.01], "Al5": [5.34, 5.66, 3.83], "Al20": [6.86, 4.44, 1.21], "Al32": [4.92, 3.12, 2.74], "Al33": [5.97, 4.25, 5.84], "Al42": [4.71, 3.12, 8.35], "O44": [5.37, 3.79, 4.3], "O48": [5.67, 5.01, 2.26], "O56": [4.85, 5.62, 5.81], "O78": [4.66, 5.93, 0.0], "O83": [9.42, 6.12, 3.91], "O87": [8.22, 8.16, 2.52], "O89": [5.97, 3.13, 7.1], "O94": [7.12, 0.23, 2.18], "O107": [6.63, 6.81, 4.36], "O108": [6.1, 2.73, 1.46], "O109": [3.94, 6.53, 3.15], "P110": [8.24, 6.74, 1.77]}}]}